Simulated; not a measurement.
{"formula": "YOCl", "space_group": "P4/nmm", "property": "spin–orbit splittings at the band edges", "method": {"name": "r²SCAN with spin–orbit coupling", "program": "dft", "known_error": "In our tests on 11 semiconductors with no atom heavier than tellurium, r²SCAN's split-off energies were typically 5% under the measured ones (in Carrier and Wei, arXiv:cond-mat/0403409), while its gaps are usually too narrow, and its spin splittings have had only one test against measurement (Sakano et al., arXiv:1205.3005)."}, "notes": ["The bands, and so the gap, were made self-consistent with spin–orbit coupling, with no atom moved.", "The crystal has an inversion, which with time reversal keeps every level twofold, so no band's spins are split.", "The remaining notes are on the crystal's structure and ground state.", "A real form can lie above another if it is made at high pressure or temperature. DFT can also misrank two forms, as r²SCAN puts rutile above anatase, and hcp Co above bcc.", "The gap in r²SCAN is typically 20 to 30% too narrow, by our tests."], "structure": {"origin_choice": 2, "cell": {"a": 3.888, "c": 6.717}, "sites": [["Y", "2c", 0.25, 0.25, 0.166], ["O", "2a", 0.75, 0.25, 0], ["Cl", "2c", 0.25, 0.25, 0.6305]], "relaxed_in": "r²SCAN", "starting_structure": "a measured one from the Crystallography Open Database"}, "values": {"r²SCAN_gap_without_the_coupling_eV": 5.61, "r²SCAN_gap_with_the_coupling_eV": 5.57, "valence_top_at": "Γ", "conduction_bottom_at": "Γ", "valence_spin_splitting_meV": 0, "valence_spin_splitting_coefficient_α_eV_Å": 0, "conduction_spin_splitting_meV": 0, "conduction_spin_splitting_coefficient_α_eV_Å": 0}, "ground_state": {"method": "r²SCAN", "program": "dft", "energy_above_hull_meV_per_atom": 17, "magnetic_order": "none"}, "notes_on_the_results": {"notes": ["Without the coupling, the conduction edge at Γ has three levels within 249 meV. With it, the second pair of levels there lies 205 meV higher than the first, and the third 251 meV higher. The closest fit to one threefold level has a split-off energy of 14 meV. That doesn't count as a value, since unrelated levels can fit so small an energy by chance.", "Without the coupling, the valence edge isn't a threefold level that lies clear of the other bands, so it gets no split-off energy.", "The remaining notes are on the crystal's structure and ground state.", "The crystal lies 17 meV per atom above another structure of this formula, one from the Materials Project in space group R-3m."]}, "run_times": {"this_property": ["r²SCAN+SOC single point with band energies (6 atoms, 100 k-points, with a search for the band edges over many further k-points): 8 s on 16 vCPUs (AMD EPYC)."]}}